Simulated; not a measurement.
{"formula": "TiMn4Sn", "space_group": "F-43m", "property": "orbital make-up of the electronic states", "method": {"name": "r²SCAN, with Löwdin's projections of the states", "program": "our DFT code", "known_error": "In our tests on 61 crystals, our DFT code and VASP agreed within 0.05 eV on a centre and 1 point on a share nine times in ten, but another choice of orbitals often changes a share by 10 to 60% of itself, and typically moves a centre by 0.1 eV, or by 0.3 for an early metal's d and 0.7 for a metal's p."}, "notes": ["Our DFT code projects the states on free atoms' orbitals, made orthogonal by Löwdin's method, and our own script averages over energy, so counts and shares are approximate.", "A shell's centre is the mean energy of the middle 80% of its filled states, over all its element's atoms, and its marks are the means around their 10% and 90% points. Its count includes its share of the bonds, so a formally empty shell has one too.", "Energies are from the Fermi level, and states are counted down to −12 eV, or −17 for Ti 3d, Sn 5s and Sn 5p. A shell may have gaps between its marks, so its centre is a mean and needn't be a level. Weight in a distant band can pull a mark far out, and the centre too.", "Densities of states are of both spins, and are converged to about 5%, except beside narrow peaks and in dips. Those at the Fermi level are averaged over about 0.1 eV, so beside a steep edge they take in its tail.", "The rest of the states lies in shells that aren't named, such as most elements' outer s, or in no orbital, as between the atoms. Most metals' empty p shells aren't projected on, so their neighbours' counts and shares take in part of that weight.", "These states are calculated without spin–orbit coupling, which would split Sn 5p.", "The remaining notes are on the crystal's structure and ground state.", "r²SCAN can give a metal moments that are too large, or that the real one lacks, and can choose the wrong order."], "caution": "The crystal's structure or ground state is in some doubt; see the notes after the results.", "values": {"filled_shells": {"Ti 3d": {"electrons_per_atom": 3.0, "centre_eV": -1.72, "lower_mark_eV": -4.3, "upper_mark_eV": -0.3}, "Mn 3d": {"electrons_per_atom": 5.8, "centre_eV": -2.44, "lower_mark_eV": -4.2, "upper_mark_eV": -0.8}, "Sn 5s": {"electrons_per_atom": 1.4, "centre_eV": -8.71, "lower_mark_eV": -9.7, "upper_mark_eV": -4.2}, "Sn 5p": {"electrons_per_atom": 3.3, "centre_eV": -3.99, "lower_mark_eV": -6.0, "upper_mark_eV": -1.2}}, "states_at_the_fermi_level_per_eV_per_atom": 0.85, "mean_states_per_eV_per_atom_in_ranges_from_the_fermi_level": {"−1.5 to 0 eV": 0.94, "−0.3 to 0 eV": 0.86, "0 to 0.3 eV": 0.9, "0 to 1.5 eV": 0.99}, "shares_at_the_fermi_level_percent": {"Mn 3d": 57, "Ti 3d": 22, "Sn 5p": 5, "Sn 5s": 1, "the rest": 15}, "states_at_the_fermi_level_per_eV_per_atom_of_its_element": {"Ti 3d": 1.13, "Mn 3d": 0.73, "Sn 5s": 0.041, "Sn 5p": 0.27}}, "structure": {"cell": {"a": 7.05}, "sites": [["Ti", "4a", 0, 0, 0], ["Mn", "16e", 0.6243, 0.6243, 0.6243], ["Sn", "4c", 0.25, 0.25, 0.25]], "relaxed_in": "r²SCAN", "starting_structure": "a calculated one from the Alexandria database"}, "ground_state": {"method": "r²SCAN", "program": "our DFT code", "energy_above_hull_meV_per_atom": 125, "magnetic_order": "antiferromagnetic"}, "notes_on_the_results": {"notes": ["Within 1.5 eV of the Fermi level the density of states, per eV and atom and averaged over about 0.1 eV, is highest (2.10) at the lower end of that range. Within 1.5 eV of the Fermi level it is lowest (0.53) at −0.45 eV.", "The remaining notes are on the crystal's structure and ground state.", "In its magnetic order, a distortion strains the crystal by up to 0.5% and shifts atoms by up to 0.03 Å, which is averaged out in the structure that is given."]}, "run_times": {"this_property": ["Our DFT code, r²SCAN single point with density of states (12 atoms, 245 k-points, 1,690-point k-mesh for the density of states, spin-polarised): 52 s on 16 vCPUs (AMD EPYC)."]}}